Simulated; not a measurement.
{"material": "amorphous SiO₂/largely crystalline HfO₂ with an oxide layer of 75% Lu and 25% Gd", "family": "dipole layers between amorphous silica and largely crystalline hafnia", "design": {"dopant": "Lu", "codopant": "Gd", "share": 25}, "added_cations_1e14_per_cm2": {"Gd": 1.81, "Lu": 5.44}, "method": "Learned potentials made this structure. NEP89 quenched the two films, and PET-MAD relaxed them, and then, with every mass set to 25 u, melted the middle of the stack at 5000 K, held it at 3200 K for 4.5 ps, cooled it to 1400 K in 9 ps and then to 100 K, and relaxed it. r²SCAN in VASP at 420 eV (PAW, Γ point, dipole correction) then relaxed it for up to 12 steps, towards 0.12 eV/Å. Atoms tagged 0 stayed where the potentials put them, and those tagged 2 moved as one body. A threshold shift is the vacuum step of a blank, which is the same stack with a layer of HfO₂, less this stack's. The learned potential is poor for open 4f shells, so it melted Y in place of Gd, and only the DFT relaxation tells the two apart. There Gd is trivalent, with its 4f electrons held in the core, so their levels are left out of the gap. Our DFT code has no PAW file of Eu, Gd or Yb with 4f in the core, so VASP calculated these cells. The undoped ones are our DFT code's.", "check_against_measurements": "This method missed its check: for six elements, differences between mean shifts were 0.32 V off, where 0.25 was allowed and predicting no change gives 0.44. That supports a large change's direction, and not its size. The other quantities are unchecked. Measured with Gd alone, in other stacks: about −0.35 V from a cap of unknown dose, though +0.11 V without the gate's silicon overlayer (Caraveo-Frescas et al., Applied Physics Letters, 2012). No measured shift was compared for Lu.", "limits": "There is no silicon channel, gate metal or fixed charge, and the layer was put at the interface by hand. The potentials have no explicit long-range electrostatics. PET-MAD's energies favour large dipoles more than r²SCAN's do, so it probably exaggerates differences between layers. The slab's free faces can set its gap. The melt's height is fixed by an assumed volume for each oxide, which the added thickness mostly repeats.", "note": "This is one small glass. Its step scatters from glass to glass by 0.6 to 1.2 V, depending on the layer, so only the mean of many is a prediction. A state's shares are of its weight inside VASP's PAW spheres, and another division would give other shares.", "zero_of_the_shifts": "The blank only adds HfO₂ to HfO₂, which should shift nothing, yet its vacuum step lies 0.26 ± 0.05 V from that of the stack with no layer, for an unknown cause. So the zero of these shifts is unsure by about that much, and those from the blank were mostly more negative than the measured ones.", "threshold_shift_of_all_cells_V": {"mean": -0.373, "standard_error": 0.072, "cells": 128, "mean_from_the_stack_with_no_layer": -0.108}, "r2SCAN": {"vacuum_step_hafnia_less_silica_eV": -1.125, "slab_gap_eV": 3.613, "highest_filled_state_shares": {"O": 0.9, "Si": 0.0, "Hf": 0.09, "Gd": 0.0, "Lu": 0.0}, "lowest_empty_state_shares": {"O": 0.13, "Si": 0.0, "Hf": 0.86, "Gd": 0.0, "Lu": 0.0}, "threshold_shift_V": -0.55, "largest_force_left_eV_per_angstrom": 0.603, "dopants": {"Gd": {"effective_coordination_number": 5.55, "oxygen_bond_angstrom": 2.293, "share_of_its_oxygens_on_Si": 0.27, "share_of_its_oxygens_on_Hf": 0.82}, "Lu": {"effective_coordination_number": 4.81, "oxygen_bond_angstrom": 2.172, "share_of_its_oxygens_on_Si": 0.54, "share_of_its_oxygens_on_Hf": 0.58}}, "Si_O_Si_bridges": 40, "oxygens_on_one_Si": 16, "O_O_bonds": 0}, "structure_from_the_learned_potentials": {"cell_angstrom": [10.5, 10.5, 29.0], "elements": "O O O Si O O O Si Si Si O O O O Si O O O O O O O O O O Si Si O O O Si Si O Si O O Si O O O Si Si Si O Si O O Si O O O O O O O O Si O Si O O Si Si O Si O Si Si O Si O O O Hf O O Hf O O Hf O O O Hf O O Hf Hf Hf O O Hf Hf O O O Hf Hf O O O O O O O Hf O Hf Hf Hf O O O O O O O Hf O O Hf O O Hf O Hf O O O Hf Hf O Hf O O O O O O O O Hf Hf O Gd O Lu O O O O O O Gd O Lu Lu O O Lu O Lu O Lu", "tags": "10011101101011011000001010011010111000100000101001110010001011000011011122122111111212222111221121222212211112121222111122112111111121211222212111111111111111111111", "positions_angstrom": [[2.586, 7.3, 17.823], [8.244, 7.063, 5.044], [1.873, 1.411, 6.863], [2.463, 5.077, 11.207], [10.464, 1.326, 13.306], [2.191, 6.18, 10.063], [1.326, 9.439, 7.133], [9.729, 7.686, 15.303], [9.562, 2.635, 9.413], [7.905, 9.722, 8.34], [6.458, 1.417, 11.459], [9.821, 8.393, 6.322], [10.446, 7.762, 16.803], [0.89, 10.406, 11.315], [4.308, 3.884, 6.253], [8.773, 0.109, 11.636], [5.616, 3.33, 9.916], [9.495, 9.501, 8.669], [7.973, 9.884, 5.129], [5.726, 4.216, 5.529], [7.394, 2.097, 5.397], [3.8, 10.243, 7.358], [1.63, 2.446, 15.863], [7.485, 3.846, 7.446], [7.435, 5.746, 9.375], [7.238, 3.66, 5.833], [0.405, 1.994, 6.613], [10.307, 2.161, 10.761], [8.808, 8.982, 14.934], [1.698, 5.361, 7.6], [3.268, 7.17, 16.335], [2.68, 9.256, 7.98], [5.96, 6.14, 11.477], [2.414, 9.916, 11.098], [8.023, 2.13, 9.611], [7.784, 0.582, 7.459], [1.443, 4.853, 6.069], [3.001, 4.612, 5.558], [1.232, 4.664, 12.209], [8.394, 4.509, 5.054], [8.338, 4.94, 8.304], [3.43, 1.327, 7.253], [1.965, 6.646, 8.539], [0.536, 7.417, 8.596], [7.224, 10.382, 11.257], [4.382, 4.26, 7.857], [9.479, 4.241, 9.254], [0.031, 8.687, 7.725], [7.431, 8.528, 7.301], [2.499, 9.672, 9.505], [3.461, 5.783, 12.304], [2.666, 5.953, 15.403], [0.649, 3.451, 5.976], [0.347, 5.81, 5.266], [7.094, 9.858, 9.719], [4.195, 2.248, 6.166], [9.213, 5.822, 5.581], [9.158, 5.789, 7.208], [7.416, 5.596, 11.013], [9.852, 1.128, 5.733], [3.149, 3.856, 10.374], [10.21, 0.859, 11.791], [8.248, 0.815, 5.905], [3.086, 7.684, 7.92], [8.273, 8.459, 5.886], [10.147, 2.132, 8.008], [5.04, 5.99, 12.79], [4.184, 3.377, 9.213], [3.798, 1.894, 8.725], [6.92, 2.746, 10.604], [2.573, 8.58, 11.931], [4.85, 7.359, 13.641], [9.295, 1.012, 21.68], [5.371, 9.848, 22.381], [9.606, 7.943, 21.361], [4.097, 2.706, 23.578], [5.57, 6.169, 22.068], [7.194, 1.259, 18.62], [10.284, 6.303, 19.749], [3.465, 4.352, 19.596], [2.408, 2.511, 19.673], [5.262, 8.039, 18.29], [7.973, 9.319, 19.262], [2.991, 7.731, 23.325], [5.026, 6.021, 19.842], [1.203, 4.382, 21.885], [5.464, 2.636, 22.038], [7.924, 0.969, 23.216], [0.533, 6.378, 21.868], [5.075, 9.739, 20.183], [2.128, 0.789, 17.77], [6.196, 9.838, 18.442], [2.75, 4.385, 23.187], [3.552, 9.686, 23.773], [9.185, 3.844, 21.515], [6.693, 4.504, 16.705], [0.132, 2.58, 22.145], [3.542, 0.823, 19.541], [6.17, 8.117, 22.87], [7.019, 5.956, 23.565], [3.957, 4.289, 21.542], [6.485, 4.354, 21.661], [4.421, 10.205, 14.297], [8.885, 9.49, 23.178], [1.296, 8.326, 22.415], [5.942, 2.651, 17.746], [2.1, 4.378, 18.049], [8.675, 4.264, 15.966], [5.917, 6.079, 17.974], [8.146, 7.59, 22.739], [7.839, 6.441, 18.088], [9.293, 2.639, 23.698], [6.935, 0.666, 14.138], [1.62, 2.715, 23.75], [1.721, 6.14, 23.629], [1.275, 0.723, 22.21], [8.007, 2.358, 16.283], [8.613, 7.42, 19.576], [10.252, 2.246, 19.294], [2.568, 9.454, 19.516], [10.382, 9.819, 21.616], [4.024, 7.759, 21.666], [10.451, 9.787, 19.635], [8.214, 0.47, 15.578], [6.308, 0.026, 23.956], [4.795, 1.035, 12.94], [7.33, 6.922, 20.98], [5.008, 2.586, 19.717], [2.405, 6.204, 20.162], [3.68, 7.784, 19.663], [1.116, 2.658, 17.874], [4.832, 6.621, 16.323], [8.057, 4.282, 23.063], [4.722, 0.706, 17.878], [6.588, 0.907, 21.651], [2.862, 8.606, 15.688], [4.89, 2.481, 16.09], [6.818, 2.721, 23.546], [9.449, 6.015, 23.075], [3.974, 0.909, 21.702], [4.176, 5.997, 23.587], [9.089, 0.735, 18.98], [2.85, 1.105, 23.349], [4.679, 4.38, 17.94], [6.255, 8.961, 14.298], [8.593, 6.326, 11.783], [4.487, 4.499, 15.528], [9.81, 3.953, 14.318], [8.861, 6.281, 15.158], [10.132, 4.227, 17.247], [3.546, 0.498, 11.548], [0.387, 7.419, 14.123], [3.437, 2.227, 13.796], [3.388, 0.97, 15.847], [7.529, 3.984, 11.435], [0.76, 5.956, 17.977], [2.588, 7.643, 13.682], [6.294, 9.514, 12.202], [5.46, 4.77, 13.733], [9.98, 5.704, 13.14], [6.818, 9.868, 16.482], [1.2, 2.884, 13.851], [9.805, 0.283, 17.194], [1.104, 9.423, 17.839]]}, "structure_after_r2SCAN": {"cell_angstrom": [10.5, 10.5, 29.0], "elements": "O O O Si O O O Si Si Si O O O O Si O O O O O O O O O O Si Si O O O Si Si O Si O O Si O O O Si Si Si O Si O O Si O O O O O O O O Si O Si O O Si Si O Si O Si Si O Si O O O Hf O O Hf O O Hf O O O Hf O O Hf Hf Hf O O Hf Hf O O O Hf Hf O O O O O O O Hf O Hf Hf Hf O O O O O O O Hf O O Hf O O Hf O Hf O O O Hf Hf O Hf O O O O O O O O Hf Hf O Gd O Lu O O O O O O Gd O Lu Lu O O Lu O Lu O Lu", "tags": "10011101101011011000001010011010111000100000101001110010001011000011011122122111111212222111221121222212211112121222111122112111111121211222212111111111111111111111", "positions_angstrom": [[2.793, 7.31, 17.771], [8.244, 7.063, 5.044], [1.873, 1.411, 6.863], [2.526, 5.072, 11.191], [10.432, 1.339, 13.35], [2.229, 6.174, 10.053], [1.326, 9.439, 7.133], [9.915, 7.628, 15.251], [9.59, 2.639, 9.418], [7.905, 9.722, 8.34], [6.554, 1.38, 11.449], [9.821, 8.393, 6.322], [10.677, 7.708, 16.726], [1.042, 10.514, 11.426], [4.308, 3.884, 6.253], [8.875, 0.05, 11.568], [5.673, 3.282, 9.893], [9.495, 9.501, 8.669], [7.973, 9.884, 5.129], [5.726, 4.216, 5.529], [7.394, 2.097, 5.397], [3.8, 10.243, 7.358], [1.99, 2.604, 15.789], [7.485, 3.846, 7.446], [7.444, 5.724, 9.404], [7.238, 3.66, 5.833], [0.405, 1.994, 6.613], [10.329, 2.165, 10.773], [9.054, 8.957, 14.885], [1.698, 5.361, 7.6], [3.464, 7.173, 16.284], [2.68, 9.256, 7.98], [5.994, 6.01, 11.562], [2.501, 9.902, 11.095], [8.061, 2.11, 9.586], [7.784, 0.582, 7.459], [1.443, 4.853, 6.069], [3.001, 4.612, 5.558], [1.294, 4.602, 12.148], [8.394, 4.509, 5.054], [8.338, 4.94, 8.304], [3.43, 1.327, 7.253], [1.965, 6.646, 8.539], [0.536, 7.417, 8.596], [7.309, 10.346, 11.246], [4.382, 4.26, 7.857], [9.493, 4.244, 9.248], [0.031, 8.687, 7.725], [7.431, 8.528, 7.301], [2.462, 9.675, 9.499], [3.491, 5.772, 12.318], [2.707, 6.009, 15.401], [0.649, 3.451, 5.976], [0.347, 5.81, 5.266], [7.099, 9.847, 9.713], [4.195, 2.248, 6.166], [9.213, 5.822, 5.581], [9.158, 5.789, 7.208], [7.455, 5.551, 11.045], [9.852, 1.128, 5.733], [3.233, 3.863, 10.376], [10.261, 0.868, 11.811], [8.248, 0.815, 5.905], [3.086, 7.684, 7.92], [8.273, 8.459, 5.886], [10.147, 2.132, 8.008], [5.058, 5.922, 12.872], [4.235, 3.363, 9.208], [3.798, 1.894, 8.725], [6.975, 2.717, 10.592], [2.615, 8.551, 11.909], [4.897, 7.346, 13.626], [9.491, 0.974, 21.558], [5.567, 9.811, 22.259], [9.809, 7.918, 21.289], [4.293, 2.668, 23.456], [5.766, 6.132, 21.946], [7.442, 1.27, 18.394], [10.448, 6.316, 19.641], [3.672, 4.366, 19.494], [2.652, 2.5, 19.54], [5.399, 8.049, 18.128], [8.089, 9.396, 19.315], [3.186, 7.694, 23.202], [5.218, 6.021, 19.714], [1.399, 4.344, 21.763], [5.66, 2.598, 21.916], [8.12, 0.932, 23.094], [0.729, 6.341, 21.746], [5.217, 9.678, 20.063], [2.286, 0.764, 17.678], [6.389, 9.809, 18.308], [2.946, 4.347, 23.065], [3.747, 9.649, 23.651], [9.379, 3.791, 21.403], [7.23, 4.325, 17.184], [0.328, 2.543, 22.023], [3.7, 0.75, 19.466], [6.366, 8.08, 22.748], [7.215, 5.919, 23.443], [4.153, 4.252, 21.42], [6.681, 4.317, 21.539], [4.613, 10.145, 14.273], [9.08, 9.453, 23.056], [1.492, 8.289, 22.293], [6.112, 2.68, 17.789], [2.336, 4.368, 17.942], [8.968, 4.236, 15.99], [6.128, 6.058, 17.874], [8.342, 7.553, 22.617], [7.948, 6.834, 17.871], [9.489, 2.602, 23.576], [7.119, 0.58, 14.04], [1.816, 2.677, 23.628], [1.917, 6.103, 23.507], [1.47, 0.686, 22.088], [8.586, 2.32, 15.915], [8.835, 7.485, 19.476], [10.515, 2.129, 19.236], [2.709, 9.436, 19.431], [10.578, 9.782, 21.494], [4.22, 7.722, 21.544], [10.587, 9.641, 19.51], [8.454, 0.435, 15.414], [6.504, -0.011, 23.834], [4.949, 0.935, 12.888], [7.542, 6.899, 20.845], [5.233, 2.603, 19.665], [2.586, 6.18, 20.041], [3.897, 7.807, 19.549], [1.338, 2.654, 17.818], [4.977, 6.485, 16.244], [8.253, 4.245, 22.941], [4.902, 0.666, 17.849], [6.784, 0.87, 21.529], [3.06, 8.614, 15.642], [5.159, 2.485, 16.062], [7.014, 2.684, 23.424], [9.645, 5.978, 22.953], [4.17, 0.872, 21.58], [4.372, 5.96, 23.465], [9.275, 0.679, 18.881], [3.046, 1.068, 23.227], [4.83, 4.383, 17.79], [6.433, 8.859, 14.304], [8.631, 6.309, 11.793], [4.218, 4.344, 15.572], [10.188, 4.031, 14.324], [9.004, 6.253, 15.099], [10.402, 4.209, 17.261], [3.714, 0.409, 11.49], [0.531, 7.372, 14.036], [3.616, 2.151, 13.73], [3.649, 0.939, 15.823], [7.592, 3.936, 11.444], [1.014, 5.95, 17.942], [2.686, 7.642, 13.662], [6.39, 9.467, 12.186], [5.373, 4.738, 13.896], [10.097, 5.688, 13.077], [7.017, 9.84, 16.394], [1.335, 2.842, 13.783], [10.004, 0.19, 17.125], [1.273, 9.418, 17.738]]}, "run_times": ["melt and quench of 2 cells with the learned potential PET-MAD, 64 runs (164 atoms): 4,223 to 5,994 s each on 4 vCPUs (AMD EPYC).", "r²SCAN relaxation in VASP, 128 runs (164 atoms): 2,207 to 19,687 s each on 16 vCPUs (AMD EPYC, Intel Xeon).", "HSE06 single point in VASP, 4 runs (164 atoms): 1,446 to 2,193 s each on 16 vCPUs (AMD EPYC)."]}